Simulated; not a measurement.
{"formula": "KTlSnF6", "space_group": "P-31c", "property": "refractive index and optical absorption", "method": {"name": "r²SCAN by independent particles, moved to HSE06's gap, without excitons, local fields, phonons or spin–orbit coupling", "program": "dft", "known_error": "In our tests on 54 crystals with direct gaps over 1.2 eV, it missed the refractive index measured below the gap by 3% on average, while Abbe numbers were about a quarter too high, and absorption near the edge was often only half the measured."}, "notes": ["If p, d or f levels of Tl form a band edge, spin–orbit coupling mixes them, which can shrink the spread between polarisations.", "The onsets rest on HSE06's gap, which is too narrow in such halides, and leave out excitons, which lower a real edge and so take back part of that error. In our tests on five, that gap lay from 1.5 eV under the measured edge of absorption to 0.3 above it.", "In our tests on five halides of Tl or Pb, HSE06's gap with the coupling was 0.4 to 1.0 eV narrower than the measured one.", "The remaining notes are on the crystal's structure and ground state.", "Without spin–orbit coupling, the gap in r²SCAN of a halide of Tl or Pb is typically about 10% too narrow.", "With spin–orbit coupling a gap in r²SCAN is usually too narrow, so it needn't be nearer the real one than the gap without."], "caution": "Some of these results are doubtful; see the notes after them.", "structure": {"cell": {"a": 6.466, "c": 9.577}, "sites": [["K", "2c", "1/3", "2/3", 0.25], ["Tl", "2b", 0, 0, 0], ["Sn", "2d", "2/3", "1/3", 0.25], ["F", "12i", 0.0779, 0.414, 0.635]], "relaxed_in": "r²SCAN", "starting_structure": "a calculated one from the Alexandria database"}, "values": {"refractive_index_at_long_wavelengths": 1.52, "electronic_permittivity": 2.3, "refractive_index_at_589_nm": 1.53, "refractive_index_at_589_nm_by_polarisation": {"across c": 1.54, "along c": 1.53}, "birefringence_at_long_wavelengths": 0.008, "birefringence_at_589_nm": 0.007, "abbe_number": 42, "onset_of_direct_absorption_at_1_per_μm_eV": 5.75, "onset_above_band_gap_eV": 0.15, "onset_of_direct_absorption_at_10_per_μm_eV": 6.05, "direct_absorption_at_589_nm_per_μm": 0, "efficiency_of_an_ideal_solar_cell_0.5_μm_thick_by_direct_absorption_percent": 0.0}, "ground_state": {"method": "r²SCAN", "program": "dft", "energy_above_hull_meV_per_atom": 31, "magnetic_order": "none"}, "notes_on_the_results": {"notes": ["Every transition is moved up by 0.78 eV, which makes the least direct gap 5.74 eV, as in HSE06. The band gap in HSE06 is 5.60 eV, and without phonons nothing is absorbed between the two.", "The transition across r²SCAN's least direct gap, at Γ, is allowed: its Kane energy 2|p|²/m is 2.37 eV, as a mean over polarisations (0.00 across c and 7.1 along c).", "Some polarisation reaches 1 per μm at 5.74 eV, and at 6.04 eV all of them do, a spread of 0.29 eV. By axis, it is first reached at 6.04 eV across c and 5.74 eV along c.", "Up to 13 eV, the mean ε₂, smoothed by 0.1 eV, has peaks of 2.2 at 6.5 eV, 3.6 at 8.3 eV and 1.7 at 10.4 eV.", "Spin–orbit coupling, which is left out, narrows the least direct gap by 0.14 eV, and may move the onsets by as much."]}, "run_times": {"this_property": ["HSE06 single point with band energies (18 atoms, 18 k-points, bands at 4 k-points): 23 s on 16 vCPUs (AMD EPYC).", "r²SCAN single point with independent-particle optics (18 atoms, 48 k-points, 146 bands, k·p interpolation between the k-points): 54 s on 4 vCPUs (AMD EPYC).", "r²SCAN single point with independent-particle optics (18 atoms, 48 k-points, 1 k-point for the optics, 41 empty bands): 15 s on 4 vCPUs (AMD EPYC).", "Together these used 11 vCPU-minutes."]}}